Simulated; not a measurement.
{"formula": "GaMo4Se8", "space_group": "R3m", "property": "band gap and magnetic moments under pressure", "method": {"name": "r²SCAN, from cells of slightly less and more volume with the shape and atoms relaxed, at 0 K", "program": "dft", "known_error": "In our tests of r²SCAN on nine mostly stiff crystals without moments, the gap's dE/d ln V was on average 1.0 eV from the measured one and its dE/dP 7 meV per GPa, though a soft crystal's error per GPa can be many times that, and those tests say nothing of a magnet's slopes."}, "notes": ["The remaining notes are on the crystal's structure and ground state.", "r²SCAN can choose the wrong magnetic order, or give one to a crystal that really has none."], "caution": "Some of these results are doubtful; see the notes after them.", "values": {"gap_slope_with_pressure_meV_per_GPa": -16.4, "gap_slope_with_log_volume_eV": 1.37, "least_direct_gap_slope_with_log_volume_eV": 0.87, "log_moment_slope_with_log_volume": 0.57, "hydrostatic_bulk_modulus_GPa": 83.5}, "structure": {"cell": {"a": 7.292, "c": 17.546}, "sites": [["Ga", "3a", 0, 0, 0], ["Mo", "3a", 0, 0, 0.4061], ["Mo", "9b", 0.1986, 0.8014, 0.2003], ["Se", "3a", 0, 0, 0.1377], ["Se", "3a", 0, 0, 0.6344], ["Se", "9b", 0.182, 0.818, 0.4577], ["Se", "9b", 0.1818, 0.8182, 0.957]], "relaxed_in": "r²SCAN", "starting_structure": "a measured one from the Crystallography Open Database"}, "ground_state": {"method": "r²SCAN", "program": "dft", "energy_above_hull_meV_per_atom": 13, "band_gap_eV": 0.41, "magnetic_order": "ferromagnetic", "kind_of_order_is_decided_in_this_method": false}, "notes_on_the_results": {"notes": ["With 2% less and more volume (steps of 0.02 in ln V), and the shape and atoms relaxed, in the same magnetic order, the pressure changes by +1.76 and −1.58 GPa, which is a bulk modulus of 83.5 GPa. Each 1% of volume changes a by 0.33% and c by 0.34%.", "The r²SCAN gap changes by −28 meV when squeezed and by +27 meV when stretched, so dE/d ln V is 1.37 eV and dE/dP is −16.4 meV per GPa.", "The least direct gap changes by −18 meV when squeezed and by +17 meV when stretched, so its dE/d ln V is 0.87 eV and its dE/dP is −10.4 meV per GPa.", "The integral of the spin density's size, which is 0.10 μB per atom, changes by −1.14% when squeezed and by +1.14% when stretched, so d ln m/d ln V is 0.57. The net moment doesn't change.", "A slope of under 1 eV in the volume is within the method's error, so even its sign is unsure.", "The remaining notes are on the crystal's structure and ground state.", "The magnetic order is undecided, since the lowest states are too close to rank with confidence.", "The gap depends on the order: in r²SCAN and on the same k-points, another state, with opposed spins and no net moment, has a gap that is 0.09 eV wider.", "In r²SCAN, a gap as narrow as this crystal's is often half the real one, or less."]}, "run_times": {"this_property": ["r²SCAN relaxation in a fixed cell, 5 runs (13 atoms, 5×5×5 k-mesh, spin-polarised): from 19 s (1 step) to 49 s (6 steps) on 16 vCPUs (AMD EPYC), summing to 2.7 min.", "r²SCAN single point with band energies, 3 runs (13 atoms, 5×5×5 k-mesh, bands at 16 k-points, spin-polarised): 13 to 17 s each on 16 vCPUs (AMD EPYC), summing to 44 s.", "Together these used 55 vCPU-minutes."]}}